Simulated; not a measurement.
{"formula": "Tl2CaFeF6", "space_group": "I4/mmm", "property": "effective masses", "method": {"name": "r²SCAN+U without spin–orbit coupling or phonons, as the bare bands' conductivity masses, averaged over each edge's carriers at 300 K", "program": "The DFT code and BoltzTraP2 26.3.1"}, "notes": ["A carrier's mass is the harmonic mean over directions.", "The distance to the next band is the least at one k-point, among the states within 0.1 eV of the edge.", "A density-of-states mass is that of one band with both spins which would hold as many carriers.", "Spin–orbit coupling on its heavy atoms can change the masses markedly.", "The moments are held in their order, which a real crystal may have lost at 300 K. Another order, even of nearly the same energy, can halve or double a heavy mass.", "Values are capped at 50 mₑ. A heavier mass is only rough, and the interpolation's noise can make it far too light.", "These masses can depend strongly on the U, and with the same U two codes differed by a quarter in one of our tests. Real carriers in such a crystal may hop as small polarons, which are left out.", "Coordinates of k are in the reciprocal axes of the conventional cell.", "The remaining notes are on the crystal's structure and ground state.", "In our tests on five chlorides and bromides, the gap in r²SCAN with a U was up to 1.5 eV too narrow. We have tested no fluoride, whose gap may be several eV too narrow.", "With spin–orbit coupling a gap in r²SCAN+U is usually too narrow, so it needn't be nearer the real one than the gap without.", "r²SCAN+U can choose the wrong magnetic order, or give one to a crystal that really has none."], "caution": "Some of these results are doubtful; see the notes after them.", "values": {"electron_mass_mₑ": 0.47, "electron_masses_by_direction_mₑ": {"in the ab plane": 0.57, "along c": 0.34}, "electron_density_of_states_mass_mₑ": 0.43, "effective_density_of_conduction_states_at_300_K_per_cm3": 7e+18, "conduction_bottom_at": "zone-boundary point k = (0, 0, 1)", "distance_to_the_next_conduction_band_of_its_spin_eV": 1.08, "distance_to_the_conduction_bottom_of_the_other_spin_eV": 0.05, "hole_mass_mₑ": 38, "hole_masses_by_direction_mₑ": {"in the ab plane": 25, "along c": "over 50"}, "hole_density_of_states_mass_mₑ": 17, "effective_density_of_valence_states_at_300_K_per_cm3": 1.8e+21, "valence_top_at": "zone-boundary point k = (0.5, 0.5, 0)", "distance_to_the_next_valence_band_of_its_spin_eV": 2.62, "distance_to_the_valence_top_of_the_other_spin_eV": 1.86}, "structure": {"cell": {"a": 6.139, "c": 8.493}, "sites": [["Tl", "4d", 0, 0.5, 0.25], ["Ca", "2a", 0, 0, 0], ["Fe", "2b", 0, 0, 0.5], ["F", "4e", 0, 0, 0.2632], ["F", "8h", 0.2566, 0.2566, 0]], "relaxed_in": "r²SCAN+U (U = 2.5 eV on Fe)", "starting_structure": "a calculated one from the Alexandria database"}, "ground_state": {"method": "r²SCAN+U", "program": "dft", "energy_above_hull_meV_per_atom": 14, "magnetic_order": "ferromagnetic", "kind_of_order_is_decided_in_this_method": false}, "notes_on_the_results": {"notes": ["Holes, whose edge lies at the zone-boundary point k = (0.5, 0.5, 0): 25.3 mₑ in the ab plane and 2300 along c, with a harmonic mean of 37.8. Their density-of-states mass, that of one band with both spins which would hold as many carriers as all their valleys do, is 17.4 mₑ. At the edge's own wavevector, the next band of its spin lies 2.85 eV lower. Among the states within 0.1 eV of the edge, that vertical distance falls to about 2.62 eV. The other spin's edge lies about 1.86 eV lower.", "The remaining notes are on the crystal's structure and ground state.", "The magnetic order is undecided, since the lowest states are too close to rank with confidence.", "The gap depends on the order: in r²SCAN+U and on the same k-points, another state, with opposed spins and no net moment, has a gap that is 0.06 eV wider."], "on_the_method": {"known_error": "We have no test on magnets or on bands as narrow as its holes', whose masses depend strongly on the functional and the U, and whose real carriers often hop as small polarons."}}, "run_times": {"this_property": ["r²SCAN+U single point with band energies, 2 runs (10 atoms, 6×6×6 k-mesh, spin-polarised): 15 s (bands at 1 k-point) and 42 s (bands at 40 k-points) on 4 vCPUs (Intel Xeon).", "r²SCAN+U single point with band energies, 5 runs (10 atoms, 6×6×6 k-mesh, spin-polarised): from 6 s (bands at 154 k-points) to 22 s (bands at 170 k-points) on 16 vCPUs, summing to 75 s.", "BoltzTraP2, band interpolation and Boltzmann transport (10 atoms, 3 bands, 457 irreducible k-points): 14 s on 4 vCPUs (AMD EPYC).", "Together these used 25 vCPU-minutes."]}}